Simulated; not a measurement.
{"formula": "SrLaBi", "space_group": "I4/mmm", "property": "optical response and colour of a metal", "method": {"name": "r²SCAN+rVV10", "program": "dft", "known_error": "In our tests on 21 metals, its reflectance near 633 nm missed the measured one by 4 percentage points in the median, but by 19 to 28 in copper, TiN and AuAl₂, and in an earlier test by 38 in VN."}, "notes": ["The spectrum is that of independent particles, without local fields or spin–orbit coupling. The free electrons' damping isn't calculated, but taken as 0.1 eV. The transitions between bands are smeared by 0.1 eV, and their lifetimes, which would smooth peaks and dips, are left out.", "A reflectance is a flat surface's at normal incidence, and the colour is that of its mirror reflection in daylight. They and ε are means over polarisations. The film is free-standing and has that mean ε, and the sunlight is AM1.5G. The sphere is far smaller than the wavelength, and a value for a range is a mean over photon energy. The dip is the lowest clear local minimum from 390 to 750 nm, and its place is only rough.", "These are the figures of the magnetic order that is given, and can change much with that order. The plasma energy and colour can be far off if the moments are false. r²SCAN+rVV10 misplaces the f levels of La, so the transitions from or to them are unreliable.", "The lowest plasmon is taken as the first energy at which ε₁ rises through zero with an ε₂ under 2, or under 5 if that zero is sharp. The strongest peak of energy loss can lie far higher. Over 8 eV ε₁ often grazes zero, so the plasmon can be many eV wide, and another zero could have counted. Its energy hasn't been tested against measurement."], "caution": "The crystal's structure or ground state is in some doubt; see the notes after the results.", "structure": {"cell": {"a": 4.844, "c": 18.458}, "sites": [["Sr", "4e", 0, 0, 0.1771], ["La", "4c", 0, 0.5, 0], ["Bi", "4e", 0, 0, 0.3641]], "relaxed_in": "r²SCAN+rVV10", "starting_structure": "a calculated one, made by putting other elements into a structure from the Materials Project or the Crystallography Open Database and relaxing it with the learned potential PET-OMat"}, "values": {"unscreened_plasma_energy_of_free_electrons_eV": 3.06, "least_unscreened_plasma_energy_over_polarisations_eV": 0.73, "polarisation_of_plasmon_and_onset": "across c", "lowest_plasmon_eV": 10.72, "interband_onset_eV": null, "reflectance_percent": {"450 nm": 40, "550 nm": 37, "633 nm": 34, "650 nm": 33}, "permittivity_at_633_nm": {"ε1": 8.6, "ε2": 8.5}, "dip_in_reflectance": {"wavelength_nm": 690, "reflectance_percent": 33}, "interband_ε2": {"0.5 eV": 15, "0.75 eV": 12, "1 eV": 11, "1.25 eV": 6.7, "1.5 eV": 6.7, "2 eV": 8.6, "3 eV": 15, "5 eV": 8.1}, "colour_CIELAB": {"L*": 67, "a*": 0, "b*": -5, "C*": 5}, "sunlight_absorbed_by_an_opaque_piece_percent": 58, "daylight_through_a_10_nm_film_percent": 39, "width_of_hyperbolic_range_eV": 0.36, "absorption_of_a_small_sphere_in_water_um2_per_um3": {"400 to 700 nm": 13, "700 to 1350 nm": 9.6}, "mean_interband_ε2_from_800_to_2500_nm": 9.6}, "ground_state": {"method": "r²SCAN+rVV10", "program": "dft", "energy_above_hull_meV_per_atom": 12, "magnetic_order": "ferromagnetic", "kind_of_order_is_decided_in_this_method": false}, "notes_on_the_results": {"notes": ["The free electrons' plasma energy is 3.06 eV (3.7 across c and 0.7 along c). The plasmon is given for light polarised across c, where the crystal conducts best. That polarisation's ε₁ first rises through zero at 1.38 eV, but with an ε₂ of 7.5 that is too damped to count as a plasmon. The lowest zero that is sharp, or has little loss, is the plasmon at 10.72 eV.", "Up to 8 eV, the mean ε₂ of the transitions between bands has a local peak of 15 at 3.0 eV. For light polarised across c, the ε₂ of the transitions between bands is already over 1 at 0.3 eV, the lowest energy that is looked at, so no onset is given. A clear window, in which it stays under 1 just above the plasmon, is looked for only where the plasmon lies under 5 eV.", "At 633 nm, by axis, ε is 5.5 + 7.2i across c and 15 + 11i along c. Depending on the polarisation, it reflects 30% across c and 41% along c, a contrast of 11 points.", "Between 0.5 and 5 eV, a small sphere of it in water absorbs with its most prominent peak at 1.26 eV, where its cross-section for each volume is 13 μm² per μm³ and ε is −2.5 + 7.4i for the polarisation that absorbs most. By 5 eV that cross-section has risen further, to 54. The sphere's plasmon needs ε₁ near −3.5 and a small ε₂.", "From 0.3 eV, the lowest energy that is looked at, to 0.66 eV the crystal is hyperbolic: ε₁ is negative for one polarisation and positive for another, and in both larger in size than ε₂. The loss matters least at 0.30 eV, where ε is −121 + 71i across c and 9.6 + 3.1i along c. Its upper end is set by the negative ε₁, and just beyond it ε is −19 + 19i across c.", "The remaining notes are on the crystal's structure and ground state.", "The magnetic order is undecided, since the lowest states are too close to rank with confidence. DFT often gives a metal weak moments that the real one lacks, so this one's may not be real."]}, "run_times": {"this_property": ["r²SCAN+rVV10 single point with independent-particle optics (6 atoms, 400 k-points, 200-point k-mesh for the optics, 129 bands, k·p interpolation between the k-points, spin-polarised): 3.2 min on 4 vCPUs (AMD EPYC)."]}}